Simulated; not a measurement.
{"formula": "WFe3", "space_group": "Immm", "property": "plasma frequency and Fermi velocity", "method": {"name": "r²SCAN", "program": "The DFT code and BoltzTraP2 26.3.1", "known_error": "In our tests on 28 metals, its plasma frequencies missed the measured ones by 13% in the median and were mostly too high, most of all in the magnets Fe and FeSn, at 1.7 and 2.6 times the measured."}, "notes": ["BoltzTraP2 interpolated the bands from 1634 irreducible k-points. The sums over the Fermi surface are at 300 K, without spin–orbit coupling. The plasma frequency is Drude's, unscreened. All electrons are taken to have one mean free path λ, which isn't calculated. Correlations that make electrons heavier are left out.", "These are the figures of the magnetic order that is given, and can change much with that order.", "The remaining notes are on the crystal's structure and ground state.", "r²SCAN puts the magnetic metals Cr, Fe and Co too low in energy beside many of their compounds, so one that has been made can seem unstable, most of all where that element is among its competing phases.", "r²SCAN can give a metal moments that are too large, or that the real one lacks, and can choose the wrong order."], "values": {"plasma_frequency_eV": 4.61, "rms_fermi_velocity_1e5_m_per_s": 4.56, "resistivity_times_mean_free_path_1e-16_ohm_m2": 11.3, "lowest_plasma_frequency_eV": 4.26, "highest_plasma_frequency_eV": 4.85, "resistivity_times_mean_free_path_along_best_axis_1e-16_ohm_m2": 10.2, "resistivity_times_mean_free_path_along_worst_axis_1e-16_ohm_m2": 12.6, "spin_polarisation_of_current_percent": -8}, "structure": {"cell": {"a": 2.972, "b": 4.109, "c": 8.201}, "sites": [["W", "2a", 0, 0, 0], ["Fe", "2c", 0.5, 0.5, 0], ["Fe", "4j", 0.5, 0, 0.2544]], "relaxed_in": "r²SCAN", "starting_structure": "a calculated one from the Alexandria database"}, "ground_state": {"method": "r²SCAN", "program": "dft", "energy_above_hull_meV_per_atom": 126, "magnetic_order": "ferrimagnetic"}, "notes_on_the_results": {"notes": ["The plasma frequency is 4.85 eV along b, 4.71 along a and 4.26 along c, with a root mean square of 4.61.", "The resistivity times λ is 10.2 × 10⁻¹⁶ Ω m² along b, 11.3 along a and 12.6 along c, with a harmonic mean of 11.3.", "The mean plasma frequency is 3.13 eV for the majority spin and 3.39 eV for the minority spin, which add in squares. In these sums the two spins have 0.27 and 0.22 states per eV and atom, with root-mean-square velocities of 4.14 and 5.03 × 10⁵ m/s. With one relaxation time, the current's spin polarisation is 8%, in favour of the minority spin."]}, "run_times": {"this_property": ["r²SCAN single point with band energies, 6 runs (4 atoms, 4,096 k-points, spin-polarised): from 10 s (bands at 320 k-points) to 23 s (bands at 249 k-points) on 16 vCPUs, summing to 94 s.", "BoltzTraP2, band interpolation and Boltzmann transport, 3 runs (4 atoms, 9 bands): from 11 s (249 irreducible k-points) to 20 s (1,634 irreducible k-points) on 4 vCPUs (AMD EPYC), summing to 47 s.", "Together these used 28 vCPU-minutes."]}}